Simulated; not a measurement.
{"formula": "BaLaAuTe3", "space_group": "P2_1/m", "property": "band gap", "method": {"name": "HSE06, without phonons or spin–orbit coupling, but for the values that name the coupling", "program": "dft", "known_error": "In our tests on 150 semiconductors to which it gave 1 to 4 eV, HSE06 missed the measured gap by 0.3 eV on average, and was up to about 1 eV too narrow in ionic ones."}, "notes": ["The change that spin–orbit coupling makes to the gap is from HSE06 made self-consistent with it.", "In our tests on 16 gaps under 4 eV, HSE06 with the coupling was 0.2 eV narrower than measured on average, and it can be 1 eV narrower in an ionic crystal.", "Coordinates of k are in the reciprocal axes of the conventional cell."], "caution": "The crystal's structure or ground state is in some doubt; see the notes after the results.", "values": {"band_gap_eV": 1.02, "gap_type": "indirect", "valence_top_at": "Γ", "conduction_bottom_at": "zone-boundary point k = (0, 0, 0.5)", "least_direct_gap_eV": 1.1, "least_direct_gap_at": "zone-boundary point k = (0, 0, 0.5)", "band_gap_with_spin_orbit_eV": 0.91, "least_direct_gap_with_spin_orbit_eV": 1.02}, "structure": {"cell": {"a": 9.406, "b": 4.562, "c": 10.108, "beta": 103.81}, "sites": [["Ba", "2e", 0.1906, 0.25, 0.2484], ["La", "2e", 0.6793, 0.25, 0.1658], ["Au", "2e", 0.0938, 0.25, 0.5907], ["Te", "2e", 0.0919, 0.25, 0.8678], ["Te", "2e", 0.5628, 0.25, 0.8342], ["Te", "2e", 0.7664, 0.25, 0.4853]], "relaxed_in": "r²SCAN+rVV10", "starting_structure": "a calculated one from the Alexandria database"}, "ground_state": {"method": "r²SCAN+rVV10", "program": "dft", "energy_above_hull_meV_per_atom": 41, "band_gap_eV": 0.72, "band_gap_with_spin_orbit_eV": 0.64, "magnetic_order": "none"}, "notes_on_the_results": {"notes": ["The remaining notes are on the crystal's structure and ground state.", "The crystal lies 41 meV per atom above another structure of this formula, one from OQMD in space group Pnma."]}, "run_times": {"this_property": ["HSE06 single point with band energies (12 atoms, 48 k-points, bands at 3 k-points): 38 s on 32 vCPUs (Intel Xeon).", "HSE06 single point with band energies (12 atoms, 12 k-points, bands at 1 k-point): 18 s on 16 vCPUs (Intel Xeon).", "HSE06+SOC single point with band energies (12 atoms, 12 k-points, bands at 1 k-point): 93 s on 32 vCPUs (Intel Xeon).", "Together these used 75 vCPU-minutes."]}}